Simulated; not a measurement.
{"series": "Grain boundaries in V (bcc): the misorientation of the (111) twin, on other planes through [1-10]", "what_changes": "the plane's inclination to (111)", "about": "These values are gathered from the members' own records, and the series may have further members that aren't given here. A pair of members is compared in the methods that have both. The methods disagree on it if two put it in opposite orders, each by more than any stated margin, and it's otherwise too close to tell if one is within that margin. Signs are counted likewise. A percentage is null where the mean size is within the margin. Agreement between methods doesn't show that they're right.", "quantities": [{"quantity": "the boundary's energy, in J/m²"}, {"quantity": "the work of separation, in J/m²"}, {"quantity": "the excess volume, in Å³/Å²", "methods_and_checks": ["DFT at 0 K in the DFT code, on the lowest form that a search with potentials found, but for any that was set aside. The parted faces keep the boundary's repeat, with no larger reconstruction, and may keep part of the boundary. This sort missed its lab check, of clean boundaries in metals. The median of three of our higher-energy boundaries stood for a polycrystal. The energies were measured hot, and ours are at 0 K. Works of separation are unchecked."]}]}